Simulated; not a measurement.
{"formula": "LaMg2Ni2", "space_group": "C2/m", "property": "surface energy and work function", "of": {"face": "(0 0 1)", "termination": "Mg, with Ni at 1.62 Å beneath it as cut"}, "method": {"name": "r²SCAN on a slab", "program": "dft", "known_error": "In our r²SCAN tests, work functions were 0.2 eV too low on average and up to 0.7 (37 faces of 16 crystals), and five elements' mean surface energies within 21% of measurement; compounds' are untested."}, "notes": ["The slab has no spin, so any moment that Ni would take up at the face is left out.", "The surface stress is rough: in our test on one face of a metal, it went from 0.8 to 1.9 N/m with the mesh and the thickness.", "The slab is bare and stoichiometric. A learned potential (PET-OMat) chose its cut and starting positions, from which r²SCAN relaxed it. A reconstruction may have been missed, and no other thickness was tried."], "structure": {"cell": {"a": 10.151, "b": 3.932, "c": 5.261, "beta": 103.89}, "sites": [["La", "2a", 0, 0, 0], ["Mg", "4i", 0.3405, 0, 0.4202], ["Ni", "4i", 0.2793, 0, 0.8978]], "relaxed_in": "r²SCAN", "starting_structure": "a calculated one from the Alexandria database", "slab": {"atoms": 15, "thickness_A": 15.3, "surface_cell": {"a": 3.93, "b": 5.44, "gamma": 68.8}}}, "values": {"surface_energy_J_per_m2": 0.98, "work_function_eV": 3.12, "tensile_surface_stress_averaged_over_directions_N_per_m": 0.6, "outer_atoms_move_out_from_slab_middle_A": {"Mg": -0.08}}, "ground_state": {"method": "r²SCAN", "program": "dft", "energy_above_hull_meV_per_atom": 13, "magnetic_order": "none"}, "notes_on_the_results": {"notes": ["The cut breaks 20.0 La–Mg (3.66 Å), 15.0 Mg–Mg (2.95 to 3.14 Å) and 10.0 Mg–Ni (2.73 Å) bonds per nm², for the two new faces together."]}, "run_times": {"this_property": ["The learned potential PET-OMat, first guess at the structure, which DFT may not use (5 atoms): 8 s on 4 vCPUs (AMD EPYC).", "The learned potential PET-OMat, screening and relaxations of candidate slabs, 4 runs (at most 112 atoms): from 28 s (1 face) to 1.8 min (13 faces) on 16 vCPUs (Intel Xeon), summing to 3.3 min.", "r²SCAN relaxation in a fixed cell, 4 runs (cell with vacuum): from 33 s (15 atoms, 70 k-points, 5 steps) to 86 s (30 atoms, 28 k-points, 4 steps) on 16 vCPUs (Intel Xeon), summing to 3.8 min.", "r²SCAN single point, 8 runs: from 17 s (5 atoms, 2,156 k-points) to 2.5 min (30 atoms, 77 k-points, cell with vacuum) on 16 vCPUs, summing to 7.0 min.", "Together these used 3.8 vCPU-hours.", "These runs were for 4 cuts of its faces together."]}}